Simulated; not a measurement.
{"formula": "LaCuSe2", "space_group": "P2_1/c", "property": "dielectric response", "method": {"name": "r²SCAN perturbation theory, at 0 K", "program": "dft", "known_error": "In our tests against measurements, in r²SCAN, electronic permittivities over 5, in transition metals' compounds, were typically 16% too high (12 crystals), and static ones under 20 in those compounds were 13% off (10, mostly measured at room temperature)."}, "notes": ["In our tests on crystals that have gaps under 1.5 eV and no Pb or Bi, the electronic permittivity was up to 40% off.", "Our six compounds of Cu had electronic permittivities 15 to 38% too high.", "The indices and the reflectance, at normal incidence, hold well below the gap and above the vibrations, and the polarisability is by Clausius and Mossotti's relation. A single permittivity is a mean over directions, and the single index and the reflectance follow from the mean electronic permittivity. The principal indices are listed lowest first, and the birefringence is their spread.", "Tensors have x along a and y in the plane of a and b, and a Born tensor is that of the atom at its site's listed position, with a row for each direction of the field. An element's sites are numbered in the structure's order.", "The listed frequencies are harmonic, at Γ and transverse, with each degenerate set given once. Stability away from Γ wasn't calculated.", "The remaining notes are on the crystal's structure and ground state.", "r²SCAN puts Cu's and Ag's filled d levels too high, so such a compound's gap is typically 0.6 to 1.1 eV too narrow, and can close."], "caution": "Some of these results are doubtful; see the notes after them.", "values": {"static_permittivity": 19.1, "electronic_permittivity": 9.28, "ionic_permittivity": 9.85, "refractive_index": 3.05, "principal_refractive_indices": [2.94, 3.086, 3.112], "birefringence": 0.172, "reflectance_below_the_gap": 0.256, "electronic_polarisability_Å3_per_formula_unit": 16.4, "static_permittivity_tensor": [[17.0, 0, 1.0], [0, 20.1, 0], [1.0, 0, 20.3]], "electronic_permittivity_tensor": [[8.65, 0, -0.06], [0, 9.52, 0], [-0.06, 0, 9.68]], "born_charges_e": [{"site": "La", "mean": 4.36, "tensor": [[4.23, -0.11, 0.07], [-0.19, 4.76, 0.02], [0.11, 0.36, 4.1]]}, {"site": "Cu", "mean": 0.86, "tensor": [[0.62, 0, 0.01], [0.07, 0.86, 0.22], [0.01, 0.14, 1.1]]}, {"site": "Se1", "mean": -2.66, "tensor": [[-2.53, 0.1, 0.1], [0.06, -2.96, 0.26], [0.01, 0.38, -2.48]]}, {"site": "Se2", "mean": -2.57, "tensor": [[-2.33, 0.54, -0.18], [0.68, -2.66, 0.04], [-0.12, -0.02, -2.72]]}], "infrared_active_frequencies_cm-1": [60, 69, 73, 74, 88, 92, 97, 104, 125, 134, 136, 137, 151, 152, 153, 158, 161, 168, 174, 185, 186], "permittivity_that_each_adds": [0.04, 1.08, 0.08, 0.08, 0.42, 0.07, 1.11, 0.28, 0.76, 0.96, 0.54, 0.09, 0.69, 0.92, 0.81, 0.49, 0.46, 0.64, 0.09, 0.21, 0.03], "other_optical_frequencies_cm-1": [57, 68, 76, 78, 79, 89, 90, 91, 94, 104, 120, 126, 128, 141, 152, 154, 157, 162, 168, 170, 172, 177, 180, 184], "highest_polar_longitudinal_frequency_cm-1": 213}, "structure": {"cell": {"a": 6.853, "b": 7.596, "c": 7.24, "beta": 97.26}, "sites": [["La", "4e", 0.191, 0.0503, 0.2999], ["Cu", "4e", 0.4314, 0.6571, 0.452], ["Se", "4e", 0.0901, 0.7249, 0.4985], ["Se", "4e", 0.4088, 0.1144, 0.7229]], "relaxed_in": "r²SCAN", "starting_structure": "a measured one from the Crystallography Open Database"}, "ground_state": {"method": "r²SCAN", "program": "dft", "energy_above_hull_meV_per_atom": 0, "magnetic_order": "none"}, "notes_on_the_results": {"notes": ["The k-mesh may be coarse for the vibrations. It wasn't refined further, since a small error in their forces would change the static permittivity by under 4%.", "The least direct gap is only 1.20 eV in r²SCAN, whose gaps are usually too narrow, so the electronic permittivity and the figures that grow with it may be too large. In our tests r²SCAN's ε∞ was 7% above measurement in GaAs, but 29% in Cu₂O, whose band edge has d states.", "Of the 9.85 that the ions add to the mean permittivity, 1.11 comes from the vibration at 97 cm⁻¹ (kinetic energy 40% La, 31% Se and 29% Cu), 1.08 from that at 69 cm⁻¹ (49% Cu, 35% Se and 17% La) and 0.96 from that at 134 cm⁻¹ (68% Se and 24% Cu). The polar vibrations' mean frequency, weighted by what each adds and taken over inverse squares, is 112 cm⁻¹.", "The lowest optical vibration's kinetic energy is 79% Cu and 15% Se, and the highest one's 85% Se and 13% Cu.", "The structure's symmetry forbids piezoelectricity."]}, "run_times": {"this_property": ["r²SCAN DFPT Γ-point phonons, permittivity and Born charges with their ground state (16 atoms, 60 k-points, further k-points of its own for the field's response): 4.2 min on 16 vCPUs (AMD EPYC)."]}}